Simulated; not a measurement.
{"formula": "SrAl4O7", "space_group": "C2/c", "property": "point defect", "of": {"defect": "N on O's site", "site": ["O", "8f", 0.1903, 0.445, 0.0971]}, "method": {"name": "r²SCAN supercell at one k-point, searched from several starting structures in PBEsol, relaxed in VASP, given its energies by single points in our DFT code, corrected for its size, and set against HSE06's band edges", "program": "VASP 6.6.1 for the supercells' structures, with our DFT code for their energies, our DFT code for the band edges and the permittivity, and pydefect 0.10.1 for the correction", "known_error": "Twenty-four acceptors' levels were 0.26 eV from measured ones on average, and mostly too deep; formation energies were 0.5 eV off for Schottky and Frenkel pairs, nearly all in halides, and a like calculation of neutral oxygen vacancies was 0.8 eV off. All those tests but the oxygen vacancies' had VASP's energies for the supercells, and not our DFT code's. The cells weren't relaxed again in our DFT code, which would usually change the energies only slightly. A capture's relaxation and emission peak are more sensitive to that."}, "notes": ["The remaining notes are on the crystal's structure and ground state.", "The gap in r²SCAN is typically 20 to 30% too narrow, by our tests."], "caution": "Some of these results are doubtful; see the notes after them.", "values": {"host_band_gap_eV": 5.55, "stable_charges": null, "transition_levels": [{"charges": "0/-1", "above_valence_band_eV": 2.23, "below_conduction_band_eV": 3.32}], "formation_energy_with_fermi_level_at_valence_band_top_eV": {"+1": null, "0": 2.36, "-1": 4.59}, "formation_energy_with_fermi_level_in_mid_gap_eV": 1.82, "growth_for_these_energies": {"favours_the_defect": "most", "chemical_potentials_from_elements_at_0_K_eV": {"N": -1.03, "O": -4.04}, "in_equilibrium_with": ["the phases into which the crystal would decompose, in its place", "N₂ gas at 1000 K and 1 bar", "solid SrAl₁₂O₁₉ from the Materials Project", "solid Sr₄Al₁₄O₂₅ from the Materials Project", "solid AlN from the Materials Project"]}, "unpaired_electrons": {"0": 1, "-1": 0}, "capture_of_a_carrier": {"charge_before": 0, "captures": "electron", "zero_phonon_line_eV": 3.32, "relaxation_energy_eV": 1.49, "mean_phonon_energy_meV": 72, "huang_rhys_factor": null, "classical_barrier_to_nonradiative_capture_eV": 0.57, "emission_peak_if_radiative_eV": 1.83, "emission_width_at_300_K_eV": 0.82}}, "structure": {"cell": {"a": 13.059, "b": 9.03, "c": 5.549, "beta": 106.18}, "sites": [["Sr", "4e", 0, 0.1894, 0.25], ["Al", "8f", 0.1215, 0.4402, 0.7654], ["Al", "8f", 0.1685, 0.0867, 0.7942], ["O", "4e", 0, 0.475, 0.25], ["O", "8f", 0.119, 0.0377, 0.045], ["O", "8f", 0.1249, 0.259, 0.6704], ["O", "8f", 0.1903, 0.445, 0.0971]], "relaxed_in": "r²SCAN", "starting_structure": "a measured one from the Crystallography Open Database"}, "ground_state": {"method": "r²SCAN", "program": "our DFT code", "energy_above_hull_meV_per_atom": 13, "magnetic_order": "none"}, "notes_on_the_results": {"notes": ["Charges from +1 to −1 were calculated, in a supercell of 96 atoms whose images lie 10.6 Å apart. There, at one mean-value k-point, away from Γ, VASP relaxed eleven defect structures with PBEsol, and then, with r²SCAN, the best at each charge that the defect held. A relaxation stops, often at its first step in the second functional, once it is predicted to gain under 4 meV more in the first or 8 meV in the second, and that gain is counted. One that runs out of steps may have up to 50 meV left. The size correction (after Kumagai and Oba) uses a static permittivity of 5.8 to 9.1 by axis. Of three sites it is on the one that is lowest at a charge of −1, by 0.63 and 0.96 eV in PBEsol. Its other charges were started only there, and on another site its levels may differ. Of the four sites that O has, only three were calculated.", "Aligned by the mean electrostatic potential, HSE06's valence-band top lies 0.84 eV below r²SCAN's, and its conduction-band bottom 0.23 eV above r²SCAN's, whose gap is 4.48 eV with the supercell's settings. Unless it is said below, a deep level stays put while those edges move, so its depth changes by that edge's shift.", "The formation energies and levels are from single points in our DFT code with r²SCAN, at the same k-point, on the structures that VASP relaxed: the perfect cell's and the defect's at charges of +1, 0 and −1. The elements' energies are our DFT code's too, as the chemical potentials are. The structures, the spins, the orbitals that decide which states count and the relaxation that follows a capture are VASP's. So are r²SCAN's own gap and band edges above.", "It isn't known whether the defect can turn positive.", "At a charge of −1, it has 3 Al at 1.80 Å, where O had 3 Al at 1.80 Å, and lies 0.3 Å off the site. At a charge of 0, with one unpaired electron and 79% of the atoms' spin on one N, it has 3 Al at 1.87 Å, where O had 3 Al at 1.80 Å.", "These energies put the crystal 13 meV per atom above its competing phases of other formulas, which is within the functional's error, so it is taken as level with them, which narrows the chemical potentials' range or fixes them.", "At a charge of 0 the defect can capture an electron from the conduction-band bottom, which frees 3.32 eV. The atoms then move, by 5.3 amu^½ Å in mass-weighted distance, and give 1.49 eV to phonons, so the emission peaks at 1.83 eV. Of that relaxation, 0.46 eV is the correction for the cell's size, mostly for the ions' polarisation beyond it. The motion and its forces are only those within the cell. By the forces that set off that motion, the phonons' mean energy is 72 meV, and so the Huang–Rhys factor is 21. That makes the band 0.77 eV wide at half its height in the cold, and 0.82 eV at 300 K. The two states' parabolas cross 0.57 eV up, which is the classical barrier to capture without light. Any error in HSE06's gap passes into these energies. Stiff modes rule the phonons' mean energy, and far softer ones the atoms' motion, so that Huang–Rhys factor can't be trusted. In our tests in GaN, this method's emission peaks were 0.15 to 0.9 eV too low.", "N₂ and O₂ are taken as no richer than at 1000 K and 1 bar, and all else is at 0 K. With the Fermi level less than 0.96 eV below the conduction-band bottom its energy is below zero, so it would form until it had pushed the Fermi level back.", "Only the nearest neighbours are listed, so longer bonds may be left out. HSE06 often makes so wide a gap too narrow, by a few tenths of an eV or, in the widest, by over 2 eV, so levels may lie further from one edge or both than is given, and one just inside the true gap may be missed. The edges' error also passes into the formation energies of charged states, and of those with a shallow or localised carrier.", "With two or more holes, this defect may have a lower structure than the search found, since the atoms around it can then bond or move in more ways than were tried. So the values that this is likeliest to change aren't given, and the others are for the structures that were found."]}, "run_times": {"this_property": ["Our DFT code, r²SCAN single point, 5 runs: from 7 s (24 atoms, 32 k-points) to 65 s (96 atoms, 1 k-point, spin-polarised) on 4 vCPUs, summing to 2.9 min.", "Our DFT code, HSE06 single point (24 atoms, 24 k-points): 47 s on 16 vCPUs (AMD EPYC).", "Our DFT code, r²SCAN single point with band energies (24 atoms, 60 k-points, bands at 4 k-points): 12 s on 4 vCPUs (AMD EPYC).", "Our DFT code, r²SCAN DFPT Γ-point phonons, permittivity and Born charges with their ground state (24 atoms, 32 k-points, further k-points of its own for the field's response): 2.1 min on 4 vCPUs (Intel Xeon 6975P-C).", "pydefect, finite-size charge corrections, 12 runs: 2 to 4 s each on 4 vCPUs, summing to 28 s.", "Its runs, timed or not, include those on the perfect crystal, and any on an element, but not those behind its hull of competing phases."]}}